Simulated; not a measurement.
{"formula": "Ca2MnNpO6", "space_group": "R-3", "property": "electric field gradients and quadrupole couplings", "method": {"name": "r²SCAN+U (U = 1.7 eV on Mn and 1 eV on Np)", "program": "dft", "known_error": "In our tests on 74 crystals, none a known magnet or with a U, 83 quadrupole couplings lay typically 10% from the measured ones, but small ones can be far off, and in four salts with nearly degenerate d orbitals Fe's Mössbauer splittings were mostly 1.6 to 3 times too large."}, "notes": ["The gradients are for atoms at rest. Vzz is the tensor's principal value of largest size. A coupling is the size of eQVzz/h, for the isotope's tabulated quadrupole moment Q (Stone, IAEA, INDC(NDS)-0833, 2021).", "Spin–orbit coupling is left out, which can move the gradients at and beside Np. In our tests it moved some heavy elements' by next to nothing, and Bi's in Bi₂Se₃ by over half.", "The gradients are those of the magnetic state, whose order, uneven filling of the orbitals or slight distortion can give a site a gradient or an asymmetry that the structure's symmetry forbids. Where it makes a site's atoms differ, the largest is given. An NQR line leaves out the hyperfine field of that order, which would split it.", "The remaining notes are on the crystal's structure and ground state.", "The ground state's moments on neptunium are the spins alone, without the orbital moments that spin–orbit coupling brings. The real moments on neptunium, and their order, may be quite different, or they may vanish.", "In our tests on oxides, the gap in r²SCAN with a U missed measured ones by 0.5 eV on average, and was about as often too wide as too narrow.", "r²SCAN+U can choose the wrong magnetic order, or give one to a crystal that really has none."], "caution": "The crystal's structure or ground state is in some doubt; see the notes after the results.", "values": {"sites": {"Ca": {"Vzz_1e21_V_per_m2": 4.2, "asymmetry": 0.0, "isotope": "43Ca", "quadrupole_coupling_size_MHz": 4.14, "highest_NQR_line_MHz": 0.887}, "Mn": {"Vzz_1e21_V_per_m2": 0.21, "asymmetry": 0.0, "Vzz_axis": "along c", "isotope": "55Mn", "quadrupole_coupling_size_MHz": 1.65, "highest_NQR_line_MHz": 0.494}, "Np": {"Vzz_1e21_V_per_m2": null}, "O": {"Vzz_1e21_V_per_m2": 3.08, "asymmetry": 0.5, "isotope": "17O", "quadrupole_coupling_size_MHz": 1.91, "highest_NQR_line_MHz": 0.547}}}, "structure": {"cell": {"a": 5.735, "c": 13.953}, "sites": [["Ca", "6c", 0, 0, 0.2293], ["Mn", "3a", 0, 0, 0], ["Np", "3b", 0, 0, 0.5], ["O", "18f", 0.0039, 0.4045, 0.7546]], "relaxed_in": "r²SCAN+U (U = 1.7 eV on Mn and 1 eV on Np)", "starting_structure": "a calculated one from the Alexandria database"}, "ground_state": {"method": "r²SCAN+U", "program": "dft", "energy_above_hull_meV_per_atom": 82, "magnetic_order": "ferromagnetic"}, "notes_on_the_results": {"notes": ["In 10²¹ V/m², Vzz comes out as +35.7 (asymmetry 0.00) at Np. That isn't given as a value, since the f shell may be partly filled, and this calculation can't be relied on for which of its orbitals are filled.", "By Löwdin's projections, Mn's d orbitals hold 5.17 electrons, and dxy + dx²−y² − (dxz + dyz)/2 − dz² is −0.01, with z along the axis of Vzz. These counts move charge from anions to cations, so they compare only between sites with like neighbours, and to about 0.03 electron. A positive imbalance makes Vzz more positive, but uneven p orbitals, which aren't counted, often outweigh it.", "The remaining notes are on the crystal's structure and ground state.", "The electrons with a U may settle in several states, and this is the lowest that a search found in this cell."]}, "run_times": {"this_property": ["r²SCAN+U single point with electric field gradients (10 atoms, 7×7×7 k-mesh, spin-polarised): 31 s on 16 vCPUs (Intel Xeon).", "r²SCAN+U single point (10 atoms, 7×7×7 k-mesh, spin-polarised): 24 s on 16 vCPUs (Intel Xeon).", "Together these used 15 vCPU-minutes."]}}